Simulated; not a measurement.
{"formula": "Rb2Ni2PdS4", "space_group": "Fmmm", "property": "effective masses", "method": {"name": "r²SCAN without spin–orbit coupling or phonons, as the bare bands' conductivity masses, averaged over each edge's carriers at 300 K", "program": "The DFT code and BoltzTraP2 26.3.1"}, "notes": ["A carrier's mass is the harmonic mean over directions.", "The distance to the next band is the least at one k-point, among the states within 0.1 eV of the edge.", "Coordinates of k are in the reciprocal axes of the conventional cell.", "The remaining notes are on the crystal's structure and ground state.", "The gap in r²SCAN is typically 20 to 30% too narrow, by our tests."], "caution": "Some of these results are doubtful; see the notes after them.", "structure": {"cell": {"a": 5.888, "b": 10.395, "c": 13.619}, "sites": [["Rb", "8i", 0, 0, 0.3392], ["Ni", "8e", 0.25, 0.25, 0], ["Pd", "4a", 0, 0, 0], ["S", "16m", 0, 0.1766, 0.1074]], "relaxed_in": "r²SCAN", "starting_structure": "a calculated one from the Open Quantum Materials Database"}, "values": {"electron_mass_mₑ": 1.3, "electron_masses_by_direction_mₑ": {"along b": 0.69, "along c": 1.5, "along a": 3.7}, "electron_density_of_states_mass_mₑ": 3.8, "effective_density_of_conduction_states_at_300_K_per_cm3": 1.8e+20, "conduction_bottom_at": "near k = (0, 0.61, 1)", "distance_to_the_next_conduction_band_eV": 0.26, "hole_mass_mₑ": 4.2, "hole_masses_by_direction_mₑ": {"along a": 2.3, "along b": 4.0, "along c": 37}, "hole_density_of_states_mass_mₑ": 7.0, "effective_density_of_valence_states_at_300_K_per_cm3": 4.7e+20, "valence_top_at": "near k = (0.68, 0, 0)", "distance_to_the_next_valence_band_eV": 0.03}, "ground_state": {"method": "r²SCAN", "program": "dft", "energy_above_hull_meV_per_atom": 9, "magnetic_order": "none"}, "notes_on_the_results": {"notes": ["The gap of these bands, 1.14 eV, is well under HSE06's with spin–orbit coupling, 2.13, but HSE06 can overstate the gaps of such compounds, so either may be the nearer."], "on_the_method": {"known_error": "We have no test on bands as narrow as its holes', whose masses depend strongly on the functional, and whose real carriers often hop as small polarons."}}, "run_times": {"this_property": ["r²SCAN single point with band energies, 3 runs (9 atoms, 48 k-points): from 9 s (bands at 2 k-points) to 17 s (bands at 51 k-points) on 4 vCPUs (Intel Xeon), summing to 40 s.", "r²SCAN single point with band energies, 4 runs (9 atoms, 48 k-points): from 6 s (bands at 281 k-points) to 13 s (bands at 320 k-points) on 16 vCPUs, summing to 41 s.", "BoltzTraP2, band interpolation and Boltzmann transport (9 atoms, 7 bands, 585 irreducible k-points): 17 s on 4 vCPUs (AMD EPYC).", "Together these used 15 vCPU-minutes."]}}